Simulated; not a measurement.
{"formula": "Sr2YCu2GaO7", "space_group": "Ima2", "property": "surface energy and band edges", "of": {"face": "(1 0 1)", "terminations": ["half a plane of O, with Y at 0.95 Å, Cu at 1.33 Å, Sr at 1.73 Å, GaO3 at 1.97 Å, 2 O at 2.59 Å and SrO2 at 2.78 Å beneath it as cut", "Cu, with SrO2 at 0.41 Å, half a plane of O at 0.63 Å and GaO3 at 1.22 Å beneath it as cut"]}, "method": {"name": "r²SCAN on a slab", "program": "dft"}, "notes": ["The cut isn't flat, but goes round some atoms.", "The cut breaks 12.5 Sr–O (2.62 to 2.88 Å), 6.2 Cu–O (1.92 to 1.93 Å), 6.2 Y–O (2.40 to 2.43 Å) and 1.6 Ga–O (1.90 Å) bonds per nm², for the two new faces together.", "The slab's two sides differ, so its energy and stress are their means, and any pair of numbers is in the order of the terminations.", "The slab is bare and stoichiometric. A learned potential (PET-OMat) chose its cut.", "The remaining notes are on the crystal's structure and ground state.", "r²SCAN can choose the wrong magnetic order, or give one to a crystal that really has none."], "caution": "Some of these results are doubtful; see the notes after them.", "values": {"mean_surface_energy_J_per_m2": null, "ionisation_energy_eV": null, "electron_affinity_eV": null}, "structure": {"cell": {"a": 22.901, "b": 5.462, "c": 5.369}, "sites": [["Sr", "8c", 0.1508, 0.0151, 0], ["Y", "4a", 0, 0, 0.0025], ["Cu", "8c", 0.0713, 0.5007, 0.0029], ["Ga", "4b", 0.25, 0.5699, 0.96], ["O", "4b", 0.25, 0.617, 0.6096], ["O", "8c", 0.062, 0.2466, 0.2497], ["O", "8c", 0.0644, 0.7474, 0.2556], ["O", "8c", 0.176, 0.0416, 0.5241]], "relaxed_in": "r²SCAN", "starting_structure": "a calculated one from the Materials Project", "slab": {"atoms": 78, "thickness_A": 15.7, "surface_cell": {"a": 5.46, "b": 12.07, "gamma": 103.1}}}, "ground_state": {"method": "r²SCAN", "program": "dft", "energy_above_hull_meV_per_atom": 0, "magnetic_order": "antiferromagnetic"}, "notes_on_the_results": {"notes": ["As cut, the slab seems to have an electric field inside, from a polar cut or from charge that passes between its sides, and it wasn't relaxed. Another termination of this face needn't have one. Such a field tilts a slab's levels, and makes its energy depend on its thickness. So its figures are unreliable, and none is given as a value.", "The remaining notes are on the crystal's structure and ground state.", "Without a U, the gap in r²SCAN of a compound with moments on an open d shell can be several times too narrow."], "on_the_method": {"known_error": "None applies, since it gives no value."}}, "run_times": {"this_property": ["The learned potential PET-OMat, first guess at the structure, which DFT may not use (26 atoms): 9 s on 4 vCPUs (AMD EPYC).", "The learned potential PET-OMat, screening and relaxations of candidate slabs, 7 runs: from 68 s (at most 96 atoms, 1 face) to 9.8 min (at most 200 atoms, 8 faces) on 16 vCPUs, summing to 21 min.", "r²SCAN single point, 30 runs (spin-polarised): from 28 s (26 atoms, 108 k-points) to 24 min (104 atoms, 32 k-points, cell with vacuum) on 16 vCPUs, summing to 3.2 h.", "r²SCAN single point, 7 runs (spin-polarised, cell with vacuum): from 14 min to 50 min (both of those: 130 atoms, 40 k-points) on 32 vCPUs (Intel Xeon), summing to 3.1 h.", "r²SCAN relaxation in a fixed cell, 6 runs (spin-polarised, cell with vacuum): from 2.3 min (78 atoms, 10 k-points, 7 steps) to 12 min (104 atoms, 15 k-points, 5 steps) on 16 vCPUs, summing to 41 min.", "r²SCAN relaxation in a fixed cell, 3 runs (spin-polarised, cell with vacuum): from 18 min (130 atoms, 21 k-points, 6 steps) to 26 min (156 atoms, 15 k-points, 5 steps) on 32 vCPUs (Intel Xeon), summing to 63 min.", "HSE06 single point with band energies (26 atoms, 25 k-points, bands at 5 k-points, spin-polarised): 88 s on 16 vCPUs (AMD EPYC).", "r²SCAN single point with band energies (26 atoms, 25 k-points, bands at 1 k-point, spin-polarised): 47 s on 4 vCPUs (Intel Xeon).", "r²SCAN single point with band energies (156 atoms, 32 k-points, bands at 17 k-points, spin-polarised, cell with vacuum): 38 min on 32 vCPUs (Intel Xeon).", "r²SCAN single point with band energies (26 atoms, 64 k-points, bands at 1 k-point, spin-polarised): 16 s on 16 vCPUs (AMD EPYC).", "HSE06 single point, 2 runs (78 atoms, 8 k-points, spin-polarised, cell with vacuum): 20 to 22 min each on 16 vCPUs (AMD EPYC).", "HSE06 single point (104 atoms, 6 k-points, spin-polarised, cell with vacuum): 22 min on 32 vCPUs (Intel Xeon).", "Together these used 242 vCPU-hours.", "These runs were for 8 cuts of its faces together."]}}